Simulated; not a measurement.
{"formula": "ScZn2Sn2", "space_group": "Cmcm", "property": "Bader charges", "method": {"name": "r²SCAN, with Bader's analysis of the density", "program": "our DFT code", "known_error": "In our tests on over 100 crystals, our DFT code's and VASP's mean charges of an element differed by 0.01 e in the median, and by about 0.3 e at most, in perchlorates, where our DFT code's match a calculation with all the electrons."}, "notes": ["Sites are numbered by element in the order of the structure's list, and are given only where an element's atoms differ by 0.05 e or more.", "A Bader charge is not an oxidation state: in a salt it's usually smaller, and in an alloy it also counts how the atoms share the space.", "Our own script averages the atoms' charges, and gives any maximum of the density on a bond between two like atoms of a non-metal or metalloid to those atoms.", "Electrons between the atoms, as in an electride, count as an atom's unless the density has a maximum there.", "The values leave out spin–orbit coupling.", "The remaining notes are on the crystal's structure and ground state.", "r²SCAN puts grey tin, the reference for Sn, about 0.1 eV per atom too far below white tin, the metal (against the real difference in Mehl et al., arXiv:2010.07168). So a metal's formation energy can be about 0.1 eV too high for each Sn atom, as our fit to measured intermetallics also finds, with a wide scatter. That changes its energy above the hull only where elemental Sn is a competing phase."], "values": {"mean_charges_e": {"Sc": 1.43, "Zn": -0.12, "Sn": -0.6}, "charges_of_unlike_sites_e": {"Sn1": -0.68, "Sn2": -0.51}, "mean_basin_volumes_Å3": {"Sc": 12.5, "Zn": 16.1, "Sn": 26.8}}, "structure": {"cell": {"a": 4.212, "b": 22.106, "c": 4.224}, "sites": [["Sc", "4c", 0, 0.1426, 0.25], ["Zn", "4c", 0, 0.5383, 0.25], ["Zn", "4c", 0, 0.9656, 0.25], ["Sn", "4c", 0, 0.379, 0.25], ["Sn", "4c", 0, 0.7499, 0.25]], "relaxed_in": "r²SCAN", "starting_structure": "a calculated one from the Alexandria database"}, "ground_state": {"method": "r²SCAN", "program": "our DFT code", "energy_above_hull_meV_per_atom": 39, "magnetic_order": "none"}, "run_times": {"this_property": ["Our DFT code, r²SCAN single point with Bader charges (10 atoms, 480 k-points): 42 s on 4 vCPUs (AMD EPYC)."]}}